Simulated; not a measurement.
{"subject": "Diffusion of Al along the Σ9 (111)/(-1-15)[1-10] asymmetric tilt boundary of Cu (fcc)", "series": ["Solutes and the host's own atoms diffusing along the Σ9 (111)/(-1-15)[1-10] asymmetric tilt boundary of Cu (fcc), in which the moving element changes", "Diffusion of Al along grain boundaries of Cu (fcc), in which the boundary changes", "Diffusion of Al along the Σ9 (111)/(-1-15)[1-10] asymmetric tilt boundary of metals, in which the host changes"], "method": "Plane-wave PAW r²SCAN, at a cutoff of 450 eV, with no spin–orbit coupling, zero-point energy, tunnelling or entropy. The periodic cell has 216 sites and one defect, 7.6 Å from its images. Its size is fixed, as are the atoms at its second boundary, 13.3 Å away on one side and 11.8 Å on the other side. The perfect crystal's cell has 108 sites, and meshes that are about as dense. A learned potential proposed the defect's forms and the hops between them, some of several atoms at once, within about 4.5 Å of the boundary. An optimiser of ours then relaxed on r²SCAN's forces the forms that might be lowest, and the forms and saddles of the lowest routes, aiming at 0.03 eV/Å, on 3 k-points and with a Gaussian smearing of 0.25 eV. Those runs had no spin. It passed by those of the host's hops that the potential, corrected by the case's DFT results, put about 0.3 eV or more under their route's top. For some lesser hop it found only a path that stays under the route's top, and no saddle. Hops in which atoms pass from site to site in a ring round the cell were left out. Each relaxed hop was traced from end to end, in steps that move no atom by more than about 1 Å, so a short one may have no points but its ends and its top. No frequencies were calculated. Each energy is a single point on 24 k-points, with a search for lower electronic states, extrapolated from a smearing of 0.15 eV. There the program solves a few k-points and interpolates to the rest, and the search's trials take a coarser mesh. The other methods are such single points on r²SCAN's deciding structures, on 24 k-points, scaled to their own volume of Cu: PBEsol (360 eV, lengths × 0.9964) and RPBE (360 eV, lengths × 1.0269). Lengths, charges and moments are r²SCAN's. A route is a chain of hops that carries Al on without end, at least partly along the named direction, and its migration barrier is its highest point over that defect's lowest form. A guest and its vacancy or extra atom travel together, within about half the cell's width, so routes on which they part are left out. Each activation energy counts from the lowest state in its own cell, so where the boundary binds the mover it can have a higher one than the crystal and still carry more. An activation energy adds the cost of forming that defect from the lowest state of Al in the same cell, with the host's atoms taken from or given to the perfect crystal.", "known_errors": "In random cases without a gap, a second search, twice as hard and on another potential, changed the easiest direction's value by 0.03 eV on average (2% of the mean value), and by over 0.1 eV in 4 of 32, and the other direction's by 0.02 eV on average (1% of the mean value), and by over 0.1 eV in 3 of 32. In tests, mostly of metals' grain boundaries, a new search in a cell of about twice the area changed the easiest direction's value by 0.15 eV on average (8% of the mean value), and by over 0.1 eV in 7 of 12, and the other direction's by 0.13 eV on average (6% of the mean value), and by over 0.1 eV in 3 of 11. One ordered boundary or interface at 0 K isn't a real one, which is more disordered and has many routes.", "lab_check": "This sort missed its lab check, of activation energies in metals. Differences between guests in one metal were off by 0.41 eV, or 148% of their measured size. Differences between metals' self-diffusion were off by 0.50 eV, or 54% of their measured size. Most guests' measurements are of the triple product, which includes segregation, and were compared with the route's top over the guest in the perfect crystal. The median of three of our higher-energy boundaries stood for a polycrystal. Each was taken in its easiest direction, though a real polycrystal needs the harder ones too.", "clean_boundary": {"method": "r²SCAN", "crystal": "fcc", "sigma": 9, "disorientation_deg": 38.94, "energy_J_m2": 0.731, "excess_volume_A": 0.14, "work_of_separation_J_m2": 2.71, "roomiest_hole_radius_A": 1.91, "roomiest_hole_radius_in_the_bulk_A": 1.79, "repeat_in_coincidence_cells": 2, "found_by": "A search of 11,649 trials on interatomic potentials, ranked by the learned PET-MAD, varied the grains' slide, the boundary's number of atoms and its repeat, at the crystal's composition. r²SCAN relaxed the lowest candidates, and this is the lowest of those that ended soundly, or the simplest that ties with it. Another form lies within 3% of its energy. A candidate whose thin grains transformed to their middles fell lower, so this form is metastable in this cell."}, "doubts": ["Some of these results are doubtful; see the notes after them."], "in_the_perfect_crystal": [{"defect": "Al on a site", "searched": {"PET-MAD": {"starts": 5, "forms": 1}, "r²SCAN": {"forms": 1}}, "forms": [{"form": "A", "Al": {"neighbours_A": {"Cu": [2.54, 2.54, 2.54, 2.54, 2.54, 2.54, 2.54, 2.55, 2.55, 2.55, 2.55, 2.55]}, "next_atom_beyond_those_A": 3.58, "Voronoi_volume_A3": 11.7, "from_the_nearest_Cu_site_A": 0.0, "Bader_charge_e": 1.75}, "over_the_lowest_form_eV": {"r²SCAN": 0.0}}], "lowest_form_over_the_lowest_state_of_Al_here_eV": {"r²SCAN": 0.0, "PBEsol": 0.0, "RPBE": 0.0}}, {"defect": "Al in place of Cu, with one Cu vacancy", "searched": {"PET-MAD": {"starts": 20, "forms": 8, "paths": 22}, "r²SCAN": {"forms": 8, "paths": 2, "further_tops_looked_at": 5}}, "forms": [{"form": "A", "Al": {"neighbours_A": {"Cu": [2.51, 2.51, 2.51, 2.51, 2.53, 2.53, 2.57, 2.57, 2.57, 2.57, 2.6]}, "next_atom_beyond_those_A": 3.49, "Voronoi_volume_A3": 12.6, "from_the_nearest_Cu_site_A": 0.07, "Bader_charge_e": 1.7}, "emptiest_Cu_site_before_it_was_emptied": {"neighbours_A": {"Cu": [2.53, 2.53, 2.53, 2.53, 2.53, 2.53, 2.53, 2.53, 2.53, 2.53, 2.53, 2.53]}, "next_atom_beyond_those_A": 3.58, "Voronoi_volume_A3": 11.4}, "nearest_atom_to_that_site_now_A": 2.46, "Al_to_that_A": 2.46, "over_the_lowest_form_eV": {"r²SCAN": 0.0}}, {"form": "B", "Al": {"neighbours_A": {"Cu": [2.54, 2.54, 2.54, 2.54, 2.54, 2.54, 2.54, 2.54, 2.55, 2.55, 2.55, 2.55]}, "next_atom_beyond_those_A": 3.58, "Voronoi_volume_A3": 11.6, "from_the_nearest_Cu_site_A": 0.02, "Bader_charge_e": 1.76}, "emptiest_Cu_site_before_it_was_emptied": {"neighbours_A": {"Cu": [2.53, 2.53, 2.53, 2.53, 2.53, 2.53, 2.53, 2.53, 2.53, 2.53, 2.53, 2.53]}, "next_atom_beyond_those_A": 3.58, "Voronoi_volume_A3": 11.4}, "nearest_atom_to_that_site_now_A": 2.49, "Al_to_that_A": 3.56, "over_the_lowest_form_eV": {"r²SCAN": 0.02}}], "lowest_form_over_the_lowest_state_of_Al_here_eV": {"r²SCAN": 1.13, "PBEsol": 1.2, "RPBE": 0.98}, "main_hops": [{"hop": 1, "between_forms": ["A", "A"], "atoms_that_move_A": [["Al", 2.38]], "Al_at_the_top": {"neighbours_A": {"Cu": [2.35, 2.35, 2.35, 2.35, 2.73, 2.73, 2.73, 2.73]}, "next_atom_beyond_those_A": 3.31, "Voronoi_volume_A3": 14.5, "Bader_charge_e": 1.72}, "top_over_its_two_ends_eV": {"r²SCAN": [0.68, 0.68]}, "top_over_the_lowest_form_eV": {"r²SCAN": 0.68}}, {"hop": 2, "between_forms": ["A", "B"], "atoms_that_move_A": [["Cu", 2.46]], "Cu_at_the_top": {"neighbours_A": {"Cu": [2.33, 2.34, 2.35, 2.35, 2.7, 2.72, 2.74], "Al": [2.7]}, "next_atom_beyond_those_A": 3.3, "Voronoi_volume_A3": 14.4, "Bader_charge_e": 0.02}, "top_over_its_two_ends_eV": {"r²SCAN": [0.76, 0.74]}, "top_over_the_lowest_form_eV": {"r²SCAN": 0.76}}], "lowest_route_in_any_direction": {"hops_in_a_repeat": 7, "repeat_A": 2.53, "highest_hop": 2, "migration_barrier_eV": {"r²SCAN": 0.76, "PBEsol": 0.78, "RPBE": 0.65}}}, {"defect": "Al as an interstitial, or on a site beside an interstitial Cu atom", "not_calculated": "The learned potential put this defect's forms, and any routes that it found, over 1 eV above another's."}], "at_the_boundary": [{"defect": "Al on a site", "searched": {"PET-MAD": {"starts": 42, "forms": 26}, "r²SCAN": {"forms": 5}}, "forms": [{"form": "A", "Al": {"height_A": 1.1, "neighbours_A": {"Cu": [2.54, 2.54, 2.54, 2.54, 2.6, 2.6, 2.62, 2.62, 2.75, 2.75, 2.82, 2.82, 2.88, 3.27]}, "next_atom_beyond_those_A": 3.81, "Voronoi_volume_A3": 12.8, "from_the_nearest_Cu_site_A": 0.04, "Bader_charge_e": 1.52}, "over_the_lowest_form_eV": {"r²SCAN": 0.0}}, {"form": "B", "Al": {"height_A": 0.99, "neighbours_A": {"Cu": [2.48, 2.48, 2.53, 2.53, 2.55, 2.56, 2.6, 2.6, 2.78, 2.78, 2.81, 2.82, 3.02, 3.11]}, "next_atom_beyond_those_A": 3.86, "Voronoi_volume_A3": 12.6, "from_the_nearest_Cu_site_A": 0.03, "Bader_charge_e": 1.61}, "over_the_lowest_form_eV": {"r²SCAN": 0.05}}], "lowest_form_over_the_lowest_state_of_Al_here_eV": {"r²SCAN": 0.0, "PBEsol": 0.0, "RPBE": 0.0}}, {"defect": "Al in place of Cu, with one Cu vacancy", "searched": {"PET-MAD": {"starts": 292, "forms": 348, "paths": 1114}, "r²SCAN": {"forms": 54, "paths": 36, "further_tops_looked_at": 14}}, "forms": [{"form": "A", "Al": {"height_A": 0.96, "neighbours_A": {"Cu": [2.45, 2.48, 2.58, 2.6, 2.65, 2.65, 2.68, 2.76, 2.79, 2.8, 2.83, 2.85, 2.91]}, "next_atom_beyond_those_A": 3.76, "Voronoi_volume_A3": 13.7, "from_the_nearest_Cu_site_A": 0.17, "Bader_charge_e": 1.47}, "emptiest_Cu_site_before_it_was_emptied": {"height_A": 0.35, "neighbours_A": {"Cu": [2.41, 2.41, 2.42, 2.42, 2.47, 2.47, 2.52, 2.53, 2.53, 2.53]}, "next_atom_beyond_those_A": 3.04, "Voronoi_volume_A3": 11.6}, "nearest_atom_to_that_site_now_A": 2.28, "Al_to_that_A": 2.3, "over_the_lowest_form_eV": {"r²SCAN": 0.0}}, {"form": "B", "Al": {"height_A": 1.11, "neighbours_A": {"Cu": [2.53, 2.53, 2.53, 2.54, 2.58, 2.58, 2.6, 2.6, 2.7, 2.71, 2.79, 2.8, 2.84]}, "next_atom_beyond_those_A": 3.78, "Voronoi_volume_A3": 12.6, "from_the_nearest_Cu_site_A": 0.01, "Bader_charge_e": 1.55}, "emptiest_Cu_site_before_it_was_emptied": {"height_A": 0.37, "neighbours_A": {"Cu": [2.41, 2.41, 2.42, 2.42, 2.45, 2.46, 2.46, 2.52, 2.52, 2.53, 2.53]}, "next_atom_beyond_those_A": 3.28, "Voronoi_volume_A3": 11.0}, "nearest_atom_to_that_site_now_A": 2.3, "Al_to_that_A": 3.32, "over_the_lowest_form_eV": {"r²SCAN": 0.01}}, {"form": "C", "Al": {"height_A": 1.04, "neighbours_A": {"Cu": [2.42, 2.46, 2.46, 2.54, 2.54, 2.59, 2.6, 2.73, 2.73, 2.73, 2.73, 2.75]}, "next_atom_beyond_those_A": 3.44, "Voronoi_volume_A3": 12.5, "from_the_nearest_Cu_site_A": 0.17, "Bader_charge_e": 1.63}, "emptiest_Cu_site_before_it_was_emptied": {"height_A": 2.35, "neighbours_A": {"Cu": [2.41, 2.41, 2.43, 2.43, 2.44, 2.46, 2.46, 2.47, 2.53, 2.53, 2.76]}, "next_atom_beyond_those_A": 3.29, "Voronoi_volume_A3": 11.2}, "nearest_atom_to_that_site_now_A": 2.27, "Al_to_that_A": 2.9, "over_the_lowest_form_eV": {"r²SCAN": 0.03}}, {"form": "D", "Al": {"height_A": 1.52, "neighbours_A": {"Cu": [2.39, 2.44, 2.51, 2.52, 2.52, 2.54, 2.57, 2.59, 2.61, 2.65]}, "next_atom_beyond_those_A": 3.27, "Voronoi_volume_A3": 13.1, "from_the_nearest_Cu_site_A": 0.11, "Bader_charge_e": 1.67}, "emptiest_Cu_site_before_it_was_emptied": {"height_A": 1.55, "neighbours_A": {"Cu": [2.4, 2.47, 2.47, 2.52, 2.52, 2.53, 2.53, 2.53, 2.56, 2.57, 2.57]}, "next_atom_beyond_those_A": 3.41, "Voronoi_volume_A3": 11.8}, "nearest_atom_to_that_site_now_A": 2.21, "Al_to_that_A": 2.43, "over_the_lowest_form_eV": {"r²SCAN": 0.28}}, {"form": "E", "Al": {"height_A": 0.96, "neighbours_A": {"Cu": [2.46, 2.48, 2.53, 2.54, 2.54, 2.56, 2.57, 2.6, 2.79, 2.8, 2.81, 2.98, 3.08]}, "next_atom_beyond_those_A": 3.83, "Voronoi_volume_A3": 13.1, "from_the_nearest_Cu_site_A": 0.06, "Bader_charge_e": 1.6}, "emptiest_Cu_site_before_it_was_emptied": {"height_A": 3.23, "neighbours_A": {"Cu": [2.43, 2.47, 2.47, 2.53, 2.53, 2.6, 2.6, 2.6, 2.6, 2.72, 2.75, 2.75, 3.04]}, "next_atom_beyond_those_A": 3.5, "Voronoi_volume_A3": 12.1}, "nearest_atom_to_that_site_now_A": 2.3, "Al_to_that_A": 2.79, "over_the_lowest_form_eV": {"r²SCAN": 0.29}}, {"form": "F", "Al": {"height_A": 1.52, "neighbours_A": {"Cu": [2.4, 2.48, 2.49, 2.54, 2.54, 2.54, 2.55, 2.55, 2.58, 2.58, 2.59]}, "next_atom_beyond_those_A": 3.43, "Voronoi_volume_A3": 12.0, "from_the_nearest_Cu_site_A": 0.04, "Bader_charge_e": 1.71}, "emptiest_Cu_site_before_it_was_emptied": {"height_A": 0.7, "neighbours_A": {"Cu": [2.4, 2.43, 2.52, 2.53, 2.53, 2.53, 2.53, 2.54, 2.54, 2.6, 2.6]}, "next_atom_beyond_those_A": 3.49, "Voronoi_volume_A3": 11.8}, "nearest_atom_to_that_site_now_A": 2.2, "Al_to_that_A": 3.46, "over_the_lowest_form_eV": {"r²SCAN": 0.32}}, {"form": "G", "Al": {"height_A": 3.17, "neighbours_A": {"Cu": [2.43, 2.47, 2.48, 2.54, 2.55, 2.6, 2.65, 2.65, 2.66, 2.74, 2.77, 2.92]}, "next_atom_beyond_those_A": 3.41, "Voronoi_volume_A3": 13.1, "from_the_nearest_Cu_site_A": 0.06, "Bader_charge_e": 1.62}, "emptiest_Cu_site_before_it_was_emptied": {"height_A": 1.01, "neighbours_A": {"Cu": [2.47, 2.47, 2.53, 2.53, 2.53, 2.53, 2.56, 2.56, 2.75, 2.75, 2.81, 2.81, 3.05, 3.13]}, "next_atom_beyond_those_A": 3.85, "Voronoi_volume_A3": 12.4}, "nearest_atom_to_that_site_now_A": 2.37, "Al_to_that_A": 2.69, "over_the_lowest_form_eV": {"r²SCAN": 0.46}}], "main_hops": [{"hop": 1, "between_forms": ["D", "D"], "atoms_that_move_A": [["Al", 2.34]], "Al_at_the_top": {"height_A": 1.38, "neighbours_A": {"Cu": [2.35, 2.37, 2.44, 2.53, 2.53, 2.64, 2.64, 2.85, 2.86]}, "next_atom_beyond_those_A": 3.29, "Voronoi_volume_A3": 14.5, "Bader_charge_e": 1.66}, "top_over_its_two_ends_eV": {"r²SCAN": [0.25, 0.25]}, "top_over_the_lowest_form_eV": {"r²SCAN": 0.53}}, {"hop": 2, "between_forms": ["F", "D"], "atoms_that_move_A": [["Cu", 2.03]], "Cu_at_the_top": {"height_A": 0.47, "neighbours_A": {"Cu": [2.38, 2.47, 2.49, 2.69, 2.75, 2.76, 2.9, 2.93, 2.99], "Al": [2.75]}, "next_atom_beyond_those_A": 3.08, "Voronoi_volume_A3": 15.0, "Bader_charge_e": 0.08}, "top_over_its_two_ends_eV": {"r²SCAN": [0.21, 0.25]}, "top_over_the_lowest_form_eV": {"r²SCAN": 0.54}}, {"hop": 3, "between_forms": ["one that isn't listed", "one that isn't listed"], "atoms_that_move_A": [["Cu", 2.26]], "Cu_at_the_top": {"height_A": 2.76, "neighbours_A": {"Cu": [2.29, 2.47, 2.48, 2.51, 2.7, 2.77, 2.84], "Al": [2.37]}, "next_atom_beyond_those_A": 3.01, "Voronoi_volume_A3": 14.3, "Bader_charge_e": -0.17}, "top_over_the_lowest_form_eV": {"r²SCAN": 0.86}}, {"hop": 4, "between_forms": ["one that isn't listed", "one that isn't listed"], "atoms_that_move_A": [["Cu", 2.7]], "Cu_at_the_top": {"height_A": 2.39, "neighbours_A": {"Cu": [2.31, 2.35, 2.37, 2.51, 2.61, 2.67, 2.72], "Al": [2.46]}, "next_atom_beyond_those_A": 3.08, "Voronoi_volume_A3": 14.1, "Bader_charge_e": -0.18}, "top_over_the_lowest_form_eV": {"r²SCAN": 0.86}}, {"hop": 5, "between_forms": ["one that isn't listed", "one that isn't listed"], "atoms_that_move_A": [["Cu", 2.36]], "Cu_at_the_top": {"height_A": 0.64, "neighbours_A": {"Cu": [2.3, 2.48, 2.51, 2.68, 2.71, 2.76, 2.81], "Al": [2.41]}, "next_atom_beyond_those_A": 3.09, "Voronoi_volume_A3": 15.2, "Bader_charge_e": -0.14}, "top_over_the_lowest_form_eV": {"r²SCAN": 0.9}}, {"hop": 6, "between_forms": ["E", "G"], "atoms_that_move_A": [["Al", 2.73]], "Al_at_the_top": {"height_A": 2.16, "neighbours_A": {"Cu": [2.35, 2.4, 2.42, 2.44, 2.46, 2.55]}, "next_atom_beyond_those_A": 2.86, "Voronoi_volume_A3": 14.6, "Bader_charge_e": 1.72}, "top_over_its_two_ends_eV": {"r²SCAN": [0.61, 0.44]}, "top_over_the_lowest_form_eV": {"r²SCAN": 0.9}}], "lowest_route_along_[1-10]": {"hops_in_a_repeat": 5, "repeat_A": {"[1-10]": 2.53, "[11-2]": 0.0}, "highest_hop": 2, "migration_barrier_eV": {"r²SCAN": 0.54, "PBEsol": 0.53, "RPBE": 0.43}}, "lowest_route_along_[11-2]": {"hops_in_a_repeat": 43, "repeat_A": {"[1-10]": 7.59, "[11-2]": 13.14}, "highest_hop": 6, "migration_barrier_eV": {"r²SCAN": 0.9, "PBEsol": 0.91, "RPBE": 0.76}}}, {"defect": "Al as an interstitial, or on a site beside an interstitial Cu atom", "searched": {"PET-MAD": {"starts": 278, "forms": 120, "paths": 1975}, "r²SCAN": {"forms": 26, "paths": 11, "further_tops_looked_at": 23}}, "forms": [{"form": "A", "Al": {"height_A": 1.16, "neighbours_A": {"Cu": [2.52, 2.55, 2.58, 2.6, 2.6, 2.61, 2.67, 2.7, 2.73, 2.76, 2.8, 2.87, 3.0]}, "next_atom_beyond_those_A": 3.26, "Voronoi_volume_A3": 13.4, "from_the_nearest_Cu_site_A": 0.08, "Bader_charge_e": 1.49}, "Cu_atom_farthest_off_a_site": {"height_A": 0.04, "neighbours_A": {"Cu": [2.16, 2.25, 2.29, 2.39, 2.42, 2.46, 2.49, 2.56], "Al": [2.7]}, "next_atom_beyond_those_A": 2.91, "Voronoi_volume_A3": 10.9, "from_the_nearest_Cu_site_A": 1.23}, "Al_to_that_A": 2.7, "host_atoms_well_off_their_sites": 2, "over_the_lowest_form_eV": {"r²SCAN": 0.0}}, {"form": "B", "Al": {"height_A": 1.48, "neighbours_A": {"Cu": [2.36, 2.46, 2.46, 2.48, 2.51, 2.53, 2.55, 2.56, 2.57, 2.62, 2.77]}, "next_atom_beyond_those_A": 3.15, "Voronoi_volume_A3": 12.0, "from_the_nearest_Cu_site_A": 0.32, "Bader_charge_e": 1.8}, "Cu_atom_farthest_off_a_site": {"height_A": 0.08, "neighbours_A": {"Cu": [2.17, 2.22, 2.38, 2.4, 2.41, 2.53, 2.53, 2.64], "Al": [2.36]}, "next_atom_beyond_those_A": 3.13, "Voronoi_volume_A3": 10.9, "from_the_nearest_Cu_site_A": 1.26}, "Al_to_that_A": 2.36, "host_atoms_well_off_their_sites": 2, "over_the_lowest_form_eV": {"r²SCAN": 0.26}}, {"form": "C", "Al": {"height_A": 1.94, "neighbours_A": {"Cu": [2.17, 2.29, 2.39, 2.41, 2.43, 2.45, 2.61, 2.65, 2.69, 2.74]}, "next_atom_beyond_those_A": 3.09, "Voronoi_volume_A3": 11.3, "from_the_nearest_Cu_site_A": 0.88, "Bader_charge_e": 1.82}, "Cu_atom_farthest_off_a_site": {"height_A": 0.02, "neighbours_A": {"Al": [2.17], "Cu": [2.25, 2.27, 2.37, 2.42, 2.44, 2.5, 2.54]}, "next_atom_beyond_those_A": 2.79, "Voronoi_volume_A3": 10.9, "from_the_nearest_Cu_site_A": 1.29}, "Al_to_that_A": 2.17, "host_atoms_well_off_their_sites": 1, "over_the_lowest_form_eV": {"r²SCAN": 0.28}}, {"form": "D", "Al": {"height_A": 2.77, "neighbours_A": {"Cu": [2.45, 2.47, 2.52, 2.54, 2.55, 2.56, 2.58, 2.58, 2.59, 2.61, 2.62]}, "next_atom_beyond_those_A": 3.26, "Voronoi_volume_A3": 12.3, "from_the_nearest_Cu_site_A": 0.03, "Bader_charge_e": 1.7}, "Cu_atom_farthest_off_a_site": {"height_A": 0.08, "neighbours_A": {"Cu": [2.16, 2.26, 2.3, 2.37, 2.38, 2.42, 2.52, 2.62, 2.63, 2.82]}, "next_atom_beyond_those_A": 3.12, "Voronoi_volume_A3": 10.8, "from_the_nearest_Cu_site_A": 1.12}, "Al_to_that_A": 3.26, "host_atoms_well_off_their_sites": 2, "over_the_lowest_form_eV": {"r²SCAN": 0.3}}, {"form": "E", "Al": {"height_A": 2.37, "neighbours_A": {"Cu": [2.44, 2.45, 2.46, 2.47, 2.47, 2.49, 2.49, 2.5, 2.53, 2.53, 2.57]}, "next_atom_beyond_those_A": 3.36, "Voronoi_volume_A3": 11.5, "from_the_nearest_Cu_site_A": 0.04, "Bader_charge_e": 1.87}, "Cu_atom_farthest_off_a_site": {"height_A": 0.04, "neighbours_A": {"Cu": [2.16, 2.25, 2.29, 2.39, 2.41, 2.46, 2.47, 2.57, 2.67]}, "next_atom_beyond_those_A": 2.98, "Voronoi_volume_A3": 10.9, "from_the_nearest_Cu_site_A": 1.23}, "Al_to_that_A": 4.01, "host_atoms_well_off_their_sites": 2, "over_the_lowest_form_eV": {"r²SCAN": 0.32}}, {"form": "F", "Al": {"height_A": 1.86, "neighbours_A": {"Cu": [2.33, 2.33, 2.36, 2.41, 2.5, 2.51, 2.57, 2.58, 2.58, 2.65]}, "next_atom_beyond_those_A": 3.15, "Voronoi_volume_A3": 12.3, "from_the_nearest_Cu_site_A": 0.82, "Bader_charge_e": 1.86}, "Cu_atom_farthest_off_a_site": {"height_A": 0.02, "neighbours_A": {"Cu": [2.22, 2.24, 2.4, 2.41, 2.44, 2.47, 2.49, 2.52, 2.76], "Al": [2.5]}, "next_atom_beyond_those_A": 3.06, "Voronoi_volume_A3": 10.9, "from_the_nearest_Cu_site_A": 1.31}, "Al_to_that_A": 2.5, "host_atoms_well_off_their_sites": 4, "over_the_lowest_form_eV": {"r²SCAN": 1.7}}], "main_hops": [{"hop": 1, "between_forms": ["C", "C"], "atoms_that_move_A": [["Al", 2.47], ["Cu", 1.38], ["Cu", 1.38]], "Al_at_the_top": {"height_A": 1.91, "neighbours_A": {"Cu": [2.26, 2.27, 2.3, 2.31, 2.44, 2.44, 2.47, 2.75]}, "next_atom_beyond_those_A": 3.06, "Voronoi_volume_A3": 11.8, "Bader_charge_e": 1.81}, "top_over_its_two_ends_eV": {"r²SCAN": [0.3, 0.3]}, "top_over_the_lowest_form_eV": {"r²SCAN": 0.58}}, {"hop": 2, "between_forms": ["E", "D"], "atoms_that_move_A": [["Cu", 2.46], ["Cu", 2.46], ["Al", 2.44], ["Cu", 1.73], ["Cu", 1.02], ["Cu", 0.9]], "Al_at_the_top": {"height_A": 2.28, "neighbours_A": {"Cu": [2.26, 2.29, 2.29, 2.34, 2.39, 2.39, 2.58, 2.66, 2.68]}, "next_atom_beyond_those_A": 3.0, "Voronoi_volume_A3": 11.3, "Bader_charge_e": 1.86}, "top_over_its_two_ends_eV": {"r²SCAN": [1.54, 1.56]}, "top_over_the_lowest_form_eV": {"r²SCAN": 1.86}}, {"hop": 3, "between_forms": ["B", "F"], "atoms_that_move_A": [["Cu", 2.48], ["Cu", 2.32], ["Cu", 1.61], ["Cu", 0.9]], "Cu_at_the_top": {"height_A": 2.27, "neighbours_A": {"Cu": [2.31, 2.32, 2.45, 2.46, 2.46, 2.53, 2.53, 2.56], "Al": [2.57]}, "next_atom_beyond_those_A": 3.16, "Voronoi_volume_A3": 12.9, "Bader_charge_e": -0.07}, "top_over_its_two_ends_eV": {"r²SCAN": [1.65, 0.22]}, "top_over_the_lowest_form_eV": {"r²SCAN": 1.92}}], "lowest_route_along_[1-10]": {"hops_in_a_repeat": 1, "repeat_A": {"[1-10]": 2.53, "[11-2]": 0.0}, "highest_hop": 1, "migration_barrier_eV": {"r²SCAN": 0.58, "PBEsol": 0.57, "RPBE": 0.41}}, "lowest_route_along_[11-2]": {"hops_in_a_repeat": 16, "repeat_A": {"[1-10]": 0.0, "[11-2]": 13.14}, "highest_hop": 3, "migration_barrier_eV": {"r²SCAN": 1.92, "PBEsol": 2.06, "RPBE": 1.6}}}], "result": {"in the perfect crystal": {"carried_in_r²SCAN_by": "Al in place of Cu, with one Cu vacancy", "activation_energy_eV": {"r²SCAN": 1.88, "PBEsol": 1.98, "RPBE": 1.63}}, "along [1-10]": {"carried_in_r²SCAN_by": "Al in place of Cu, with one Cu vacancy", "activation_energy_eV": {"r²SCAN": 1.34, "PBEsol": 1.4, "RPBE": 1.13}}, "along [11-2]": {"carried_in_r²SCAN_by": "Al in place of Cu, with one Cu vacancy", "activation_energy_eV": {"r²SCAN": 1.71, "PBEsol": 1.78, "RPBE": 1.46}}, "segregation_energy_eV_negative_if_bound": {"r²SCAN": -0.15, "PBEsol": -0.17, "RPBE": -0.09}, "easiest_top_over_the_lowest_state_in_the_perfect_crystal_eV": {"r²SCAN": 1.19, "PBEsol": 1.22, "RPBE": 1.04}, "easiest_direction_less_the_perfect_crystal_eV": {"r²SCAN": -0.54, "PBEsol": -0.59, "RPBE": -0.5}, "agreement": "The methods agree on the sign. In r²SCAN, PBEsol and RPBE the activation energy is lower along the boundary. They span 0.09 eV, or 15% of the largest.", "with_the_segregation_energy_counted": {"about": "That difference plus the segregation energy is the change in the activation energy of the flux of Al, while it's dilute and in equilibrium with the perfect crystal. A strongly bound one soon fills its sites, and then gains less.", "easiest_direction_less_the_perfect_crystal_eV": {"r²SCAN": -0.7, "PBEsol": -0.76, "RPBE": -0.59}, "agreement": "The methods agree on the sign. In r²SCAN, PBEsol and RPBE that flux has a lower activation energy along the boundary. They span 0.17 eV, or 22% of the largest."}, "log10_rates": {"about": "The common logarithm of (kT/h) exp(−E/kT), per second, with that activation energy as E. The prefactor is assumed, and entropies and correlation are left out, so it may be off by a few powers of ten.", "at_100_C": {"easiest direction": {"r²SCAN": -5.2, "PBEsol": -6.0, "RPBE": -2.4, "spread": 3.6}, "perfect crystal": {"r²SCAN": -12.5, "PBEsol": -13.9, "RPBE": -9.1, "spread": 4.8}}, "at_400_C": {"easiest direction": {"r²SCAN": 3.1, "PBEsol": 2.7, "RPBE": 4.7, "spread": 2.0}, "perfect crystal": {"r²SCAN": -0.9, "PBEsol": -1.7, "RPBE": 0.9, "spread": 2.6}}}}, "structures": {"of": "Al in place of Cu, with one Cu vacancy, at the boundary, relaxed in r²SCAN", "cell_A": [[7.5851, 0.0, 0.0], [0.0, 13.1378, 0.0], [0.0, 6.1468, 25.0538]], "boundary_at_z_A": 12.53, "symbols": "Cu Cu Cu Cu Cu Cu Cu Cu Cu Cu Cu Cu Cu Cu Cu Cu Cu Cu Cu Cu Cu Cu Cu Cu Cu Cu Cu Cu Cu Cu Cu Cu Cu Cu Cu Cu Cu Cu Cu Cu Cu Cu Cu Cu Cu Cu Cu Cu Cu Cu Cu Cu Cu Cu Cu Cu Cu Cu Cu Cu Cu Cu Cu Cu Cu Cu Cu Cu Cu Cu Cu Cu Cu Cu Cu Cu Cu Cu Cu Cu Cu Cu Cu Cu Cu Cu Cu Cu Cu Cu Cu Cu Cu Cu Cu Cu Cu Cu Cu Cu Cu Cu Cu Cu Cu Cu Cu Cu Cu Cu Cu Cu Cu Cu Cu Cu Cu Cu Cu Cu Cu Cu Cu Cu Cu Cu Cu Cu Cu Cu Cu Cu Cu Cu Cu Cu Cu Cu Cu Cu Cu Cu Cu Cu Cu Cu Cu Cu Cu Cu Cu Cu Cu Cu Cu Cu Cu Cu Cu Cu Cu Cu Cu Cu Cu Cu Cu Cu Cu Cu Cu Cu Cu Cu Cu Cu Cu Cu Cu Cu Cu Cu Cu Cu Cu Cu Cu Cu Cu Cu Cu Cu Cu Cu Cu Cu Cu Cu Cu Cu Cu Cu Cu Cu Cu Cu Cu Cu Cu Cu Cu Cu Cu Cu Al", "lowest_form_A": [[1.9, 10.55, 0.31], [0.63, 3.9, 0.61], [0.63, 8.4, 0.72], [0.63, 12.74, 0.75], [1.9, 6.12, 0.78], [1.9, 1.79, 0.84], [0.63, 15.67, 23.06], [1.9, 9.43, 23.23], [0.63, 18.06, 23.55], [0.63, 11.55, 23.76], [1.9, 13.73, 23.87], [0.63, 7.41, 23.9], [4.42, 10.55, 0.31], [3.16, 3.9, 0.61], [3.16, 8.4, 0.72], [3.16, 12.74, 0.75], [4.42, 6.12, 0.78], [4.42, 1.79, 0.84], [3.16, 15.67, 23.06], [4.42, 9.43, 23.23], [3.16, 18.06, 23.55], [3.16, 11.55, 23.76], [4.42, 13.73, 23.87], [3.16, 7.41, 23.9], [6.95, 10.55, 0.31], [5.69, 3.9, 0.61], [5.69, 8.4, 0.72], [5.69, 12.74, 0.75], [6.95, 6.12, 0.78], [6.95, 1.79, 0.84], [5.69, 15.67, 23.06], [6.95, 9.43, 23.23], [5.69, 18.06, 23.55], [5.69, 11.55, 23.76], [6.95, 13.73, 23.87], [5.69, 7.41, 23.9], [0.63, 9.9, 2.63], [1.9, 12.03, 2.75], [1.9, 7.67, 2.76], [1.9, 3.29, 2.79], [0.63, 5.44, 2.81], [0.63, 1.08, 2.84], [1.9, 9.15, 4.76], [0.64, 11.32, 4.79], [0.64, 6.94, 4.82], [1.9, 13.5, 4.86], [0.64, 2.56, 4.87], [1.9, 4.74, 4.89], [0.64, 8.42, 6.84], [1.9, 10.59, 6.87], [0.64, 12.78, 6.89], [1.9, 6.22, 6.9], [1.9, 1.84, 6.93], [0.63, 4.0, 6.97], [1.9, 12.07, 8.92], [1.9, 7.71, 8.92], [0.64, 9.87, 8.95], [0.64, 5.49, 8.96], [0.64, 14.26, 8.97], [1.9, 3.26, 9.09], [0.68, 11.37, 10.98], [0.64, 7.03, 10.94], [1.9, 13.54, 10.98], [1.91, 4.75, 11.0], [1.91, 9.23, 11.1], [0.64, 15.74, 11.4], [0.64, 5.58, 12.91], [1.91, 7.77, 13.02], [1.91, 14.35, 13.2], [1.9, 3.61, 13.69], [0.68, 12.7, 14.62], [1.9, 6.13, 14.88], [0.65, 15.11, 15.24], [1.92, 8.54, 15.31], [1.91, 10.91, 15.8], [0.64, 4.32, 15.92], [1.9, 13.41, 16.67], [0.64, 6.9, 16.83], [0.64, 9.29, 17.37], [1.9, 15.82, 17.33], [0.63, 11.66, 17.91], [1.9, 5.11, 17.99], [0.64, 14.16, 18.74], [1.9, 7.62, 18.88], [0.64, 16.58, 19.39], [1.9, 10.0, 19.43], [1.9, 12.4, 19.95], [0.64, 5.84, 20.05], [1.9, 14.95, 20.82], [0.64, 8.38, 21.02], [0.63, 10.77, 21.46], [1.9, 17.27, 21.5], [0.63, 13.17, 21.9], [1.9, 6.53, 22.04], [3.16, 9.9, 2.63], [4.43, 12.03, 2.75], [4.43, 7.67, 2.76], [4.43, 3.29, 2.79], [3.16, 5.44, 2.81], [3.16, 1.08, 2.84], [4.43, 9.15, 4.75], [3.16, 11.32, 4.79], [3.16, 6.94, 4.83], [4.43, 13.5, 4.86], [3.16, 2.56, 4.87], [4.43, 4.74, 4.89], [3.16, 8.42, 6.84], [4.42, 10.59, 6.86], [3.16, 12.78, 6.89], [4.43, 6.22, 6.9], [4.43, 1.84, 6.94], [3.16, 4.01, 6.97], [4.42, 12.07, 8.9], [4.43, 7.71, 8.92], [3.16, 9.87, 8.95], [3.17, 5.49, 8.96], [3.16, 14.26, 8.98], [4.43, 3.26, 9.1], [3.13, 11.36, 10.96], [3.18, 7.03, 10.94], [4.42, 13.54, 10.97], [4.43, 4.75, 11.01], [4.43, 9.26, 11.12], [3.17, 15.73, 11.4], [4.43, 11.9, 12.85], [3.17, 5.57, 12.91], [4.44, 7.76, 13.02], [4.43, 14.38, 13.21], [3.17, 9.94, 13.54], [4.43, 3.62, 13.7], [3.12, 12.7, 14.64], [4.43, 6.13, 14.88], [3.17, 15.11, 15.24], [4.44, 8.53, 15.32], [4.43, 10.92, 15.76], [3.17, 4.32, 15.91], [4.42, 13.43, 16.68], [3.17, 6.9, 16.83], [3.18, 9.29, 17.36], [4.43, 15.83, 17.34], [3.17, 11.66, 17.91], [4.43, 5.12, 18.0], [3.16, 14.16, 18.74], [4.43, 7.63, 18.88], [3.16, 16.58, 19.4], [4.43, 10.0, 19.43], [4.43, 12.4, 19.94], [3.16, 5.84, 20.05], [4.43, 14.94, 20.81], [3.16, 8.38, 21.02], [3.16, 10.77, 21.46], [4.43, 17.27, 21.5], [3.16, 13.17, 21.9], [4.42, 6.52, 22.04], [5.69, 9.9, 2.63], [6.95, 12.03, 2.75], [6.95, 7.67, 2.76], [6.96, 3.29, 2.79], [5.69, 5.44, 2.81], [5.69, 1.08, 2.84], [6.96, 9.15, 4.75], [5.69, 11.32, 4.8], [5.69, 6.94, 4.82], [6.96, 13.5, 4.86], [5.69, 2.56, 4.87], [6.96, 4.74, 4.89], [5.69, 8.41, 6.83], [6.96, 10.59, 6.86], [5.69, 12.78, 6.89], [6.96, 6.22, 6.9], [6.96, 1.84, 6.94], [5.69, 4.0, 6.97], [6.97, 12.07, 8.91], [6.96, 7.71, 8.91], [5.69, 9.86, 8.92], [5.7, 5.49, 8.96], [5.69, 14.26, 8.98], [6.96, 3.25, 9.1], [5.69, 11.36, 10.87], [5.7, 7.04, 10.94], [6.97, 13.55, 10.96], [6.96, 4.75, 11.01], [6.96, 9.26, 11.1], [5.7, 15.74, 11.4], [6.91, 11.94, 12.84], [5.7, 5.58, 12.9], [6.97, 7.76, 13.02], [6.97, 14.39, 13.21], [5.7, 9.89, 13.55], [6.96, 3.63, 13.71], [5.68, 12.77, 14.71], [6.96, 6.13, 14.88], [5.7, 15.15, 15.26], [6.98, 8.54, 15.32], [6.96, 10.93, 15.77], [5.7, 4.34, 15.94], [6.97, 13.43, 16.68], [5.7, 6.9, 16.84], [5.7, 9.3, 17.35], [6.96, 15.83, 17.34], [5.69, 11.67, 17.89], [6.96, 5.12, 18.0], [5.7, 14.16, 18.73], [6.96, 7.62, 18.88], [5.69, 16.58, 19.39], [6.96, 10.0, 19.43], [6.95, 12.4, 19.94], [5.69, 5.84, 20.05], [6.96, 14.94, 20.81], [5.69, 8.38, 21.02], [5.69, 10.77, 21.46], [6.96, 17.27, 21.5], [5.69, 13.17, 21.9], [6.95, 6.52, 22.04], [0.69, 10.01, 13.49]], "top_of_the_easiest_route_A": [[1.9, 10.55, 0.31], [0.63, 3.9, 0.61], [0.63, 8.4, 0.72], [0.63, 12.74, 0.75], [1.9, 6.12, 0.78], [1.9, 1.79, 0.84], [0.63, 15.67, 23.06], [1.9, 9.43, 23.23], [0.63, 18.06, 23.55], [0.63, 11.55, 23.76], [1.9, 13.73, 23.87], [0.63, 7.41, 23.9], [4.42, 10.55, 0.31], [3.16, 3.9, 0.61], [3.16, 8.4, 0.72], [3.16, 12.74, 0.75], [4.42, 6.12, 0.78], [4.42, 1.79, 0.84], [3.16, 15.67, 23.06], [4.42, 9.43, 23.23], [3.16, 18.06, 23.55], [3.16, 11.55, 23.76], [4.42, 13.73, 23.87], [3.16, 7.41, 23.9], [6.95, 10.55, 0.31], [5.69, 3.9, 0.61], [5.69, 8.4, 0.72], [5.69, 12.74, 0.75], [6.95, 6.12, 0.78], [6.95, 1.79, 0.84], [5.69, 15.67, 23.06], [6.95, 9.43, 23.23], [5.69, 18.06, 23.55], [5.69, 11.55, 23.76], [6.95, 13.73, 23.87], [5.69, 7.41, 23.9], [0.63, 9.91, 2.62], [1.9, 12.04, 2.75], [1.9, 7.68, 2.76], [1.9, 3.3, 2.79], [0.63, 5.45, 2.8], [0.63, 1.09, 2.84], [1.9, 9.17, 4.75], [0.64, 11.33, 4.8], [0.64, 6.96, 4.82], [1.9, 13.52, 4.86], [0.64, 2.58, 4.88], [1.9, 4.76, 4.88], [0.64, 8.44, 6.84], [1.9, 10.62, 6.86], [0.64, 12.81, 6.88], [1.9, 6.25, 6.89], [1.9, 1.86, 6.95], [0.64, 4.03, 6.96], [1.91, 12.11, 8.89], [1.91, 7.75, 8.92], [0.64, 9.88, 8.95], [0.64, 5.53, 8.93], [0.63, 14.29, 9.0], [1.9, 3.29, 9.07], [0.64, 11.4, 10.88], [0.65, 7.07, 10.94], [1.9, 4.82, 10.96], [1.92, 9.29, 11.16], [0.64, 15.8, 11.48], [1.93, 11.83, 12.89], [0.64, 5.51, 12.89], [1.9, 7.67, 13.02], [2.03, 14.4, 13.24], [0.64, 9.81, 13.54], [1.91, 3.61, 13.78], [0.65, 12.76, 14.69], [1.9, 6.08, 14.88], [0.65, 15.12, 15.26], [1.9, 8.48, 15.34], [1.91, 10.89, 15.72], [0.64, 4.32, 15.96], [1.92, 13.42, 16.69], [0.64, 6.86, 16.84], [0.64, 9.28, 17.35], [1.91, 15.81, 17.36], [0.64, 11.65, 17.88], [1.9, 5.1, 18.01], [0.64, 14.14, 18.74], [1.9, 7.61, 18.88], [0.64, 16.57, 19.41], [1.9, 9.99, 19.42], [1.9, 12.38, 19.94], [0.63, 5.83, 20.05], [1.9, 14.94, 20.83], [0.64, 8.37, 21.02], [0.63, 10.76, 21.45], [1.9, 17.27, 21.5], [0.64, 13.16, 21.9], [1.9, 6.52, 22.04], [3.16, 9.91, 2.63], [4.43, 12.04, 2.75], [4.43, 7.68, 2.76], [4.43, 3.3, 2.79], [3.16, 5.46, 2.81], [3.16, 1.09, 2.84], [4.43, 9.17, 4.76], [3.17, 11.34, 4.8], [3.17, 6.96, 4.82], [4.43, 13.52, 4.86], [3.17, 2.58, 4.88], [4.43, 4.76, 4.88], [3.17, 8.45, 6.85], [4.43, 10.62, 6.87], [3.17, 12.82, 6.88], [4.43, 6.25, 6.89], [4.43, 1.86, 6.95], [3.16, 4.04, 6.96], [4.44, 12.11, 8.89], [4.43, 7.75, 8.93], [3.17, 9.9, 8.96], [3.17, 5.53, 8.93], [3.2, 14.29, 9.04], [4.43, 3.3, 9.06], [3.21, 11.44, 10.89], [3.18, 7.06, 10.95], [4.46, 13.83, 12.06], [4.44, 4.8, 10.95], [4.44, 9.3, 11.18], [3.16, 15.81, 11.33], [4.44, 11.62, 12.96], [3.19, 5.47, 12.91], [4.44, 7.67, 13.02], [3.14, 9.74, 13.58], [4.43, 3.31, 13.49], [3.2, 12.76, 14.69], [4.43, 6.09, 14.88], [3.2, 15.12, 15.28], [4.44, 8.48, 15.34], [4.44, 10.89, 15.73], [3.18, 4.3, 15.93], [4.44, 13.42, 16.71], [3.17, 6.86, 16.84], [3.17, 9.28, 17.35], [4.44, 15.81, 17.36], [3.17, 11.64, 17.89], [4.43, 5.09, 18.0], [3.17, 14.14, 18.76], [4.43, 7.61, 18.88], [3.17, 16.57, 19.41], [4.43, 9.99, 19.42], [4.43, 12.38, 19.94], [3.16, 5.83, 20.05], [4.43, 14.94, 20.83], [3.16, 8.38, 21.02], [3.16, 10.76, 21.45], [4.43, 17.27, 21.5], [3.16, 13.16, 21.9], [4.42, 6.52, 22.04], [5.69, 9.91, 2.63], [6.95, 12.04, 2.75], [6.96, 7.68, 2.76], [6.96, 3.3, 2.79], [5.69, 5.46, 2.81], [5.69, 1.09, 2.84], [6.96, 9.17, 4.75], [5.69, 11.34, 4.8], [5.7, 6.96, 4.82], [6.96, 13.52, 4.86], [5.7, 2.58, 4.88], [6.96, 4.76, 4.88], [5.7, 8.45, 6.85], [6.96, 10.62, 6.87], [5.7, 12.82, 6.89], [6.96, 6.25, 6.89], [6.96, 1.86, 6.95], [5.7, 4.04, 6.95], [6.96, 12.11, 8.89], [6.96, 7.75, 8.92], [5.7, 9.9, 8.97], [5.7, 5.54, 8.93], [5.67, 14.29, 9.05], [6.96, 3.29, 9.07], [5.67, 11.46, 10.89], [5.7, 7.05, 10.95], [6.92, 13.58, 10.99], [6.97, 4.81, 10.96], [6.96, 9.29, 11.16], [5.73, 15.81, 11.32], [6.95, 11.83, 12.88], [5.68, 5.47, 12.91], [6.96, 7.67, 13.02], [6.9, 14.37, 13.22], [5.73, 9.74, 13.59], [6.96, 3.59, 13.75], [5.68, 12.77, 14.68], [6.96, 6.08, 14.88], [5.69, 15.11, 15.26], [6.98, 8.48, 15.34], [6.96, 10.89, 15.72], [5.69, 4.3, 15.92], [6.96, 13.42, 16.69], [5.7, 6.86, 16.84], [5.7, 9.28, 17.35], [6.96, 15.81, 17.36], [5.7, 11.64, 17.89], [6.95, 5.1, 18.01], [5.7, 14.14, 18.76], [6.96, 7.61, 18.88], [5.7, 16.57, 19.41], [6.96, 9.99, 19.42], [6.96, 12.38, 19.94], [5.69, 5.83, 20.05], [6.96, 14.94, 20.82], [5.69, 8.38, 21.02], [5.69, 10.76, 21.45], [6.96, 17.27, 21.5], [5.69, 13.16, 21.9], [6.95, 6.52, 22.04], [1.93, 13.59, 11.01]]}, "notes_on_the_results": {"doubts": ["For Al in place of Cu, with one Cu vacancy, at the boundary: in this narrow cell it can travel through its periodic image, by a closed row of displaced atoms or by leaving a part of itself behind, which is no lone defect's route. Such forms, and the hops whose proposed paths do so, were set aside. ", "For Al in place of Cu, with one Cu vacancy, at the boundary: the host can rebuild around it into a structure that is 1.73 eV lower in r²SCAN, at the relaxations' settings. That was set aside, so its forms here are only metastable, and a route through rebuilt ones might have a lower top.", "For Al as an interstitial, or on a site beside an interstitial Cu atom, at the boundary: in this narrow cell it can travel through its periodic image, by a closed row of displaced atoms or by leaving a part of itself behind, which is no lone defect's route. Such forms, and the hops whose proposed paths do so, were set aside. ", "For Al as an interstitial, or on a site beside an interstitial Cu atom, at the boundary: the host can rebuild around it into a structure that is 1.34 eV lower in r²SCAN, at the relaxations' settings. That was set aside, so its forms here are only metastable, and a route through rebuilt ones might have a lower top.", "For Al as an interstitial, or on a site beside an interstitial Cu atom, at the boundary: its highest hop along [11-2] moves 4 atoms at once, by 7.3 Å in all, in a cell only 7.6 Å wide, so its barrier may depend on that width."]}, "run_times": ["search for forms and paths on the learned potential PET-MAD, 37 runs (107 to 217 atoms): 2 to 5,451 s each on 8 vCPUs (AMD EPYC, Intel Xeon).", "search for forms and paths on the learned potential PET-MAD, 4 runs (215 to 217 atoms): 2,253 to 10,204 s each on 16 vCPUs (AMD EPYC, Intel Xeon).", "r²SCAN relaxations of forms, paths and saddles in the DFT code, 180 runs (215 to 217 atoms): 142 to 3,762 s each on 16 vCPUs (AMD EPYC, AMD EPYC 9755, Intel Xeon, Intel Xeon 6975P-C, Intel Xeon Platinum 8259CL, Intel Xeon Platinum 8375C, Intel Xeon Platinum 8488C).", "r²SCAN single point, with a search for lower electronic states, in the DFT code, 25 runs (107 to 217 atoms): 43 to 91 s each on one H100.", "PBEsol stresses of the perfect crystal, for its lattice, in the DFT code (1 atoms): 4 s on 16 vCPUs (AMD EPYC).", "PBEsol single point, with a search for lower electronic states, in the DFT code, 12 runs (215 to 217 atoms): 26 to 35 s each on one H100.", "RPBE stresses of the perfect crystal, for its lattice, in the DFT code (1 atoms): 5 s on 16 vCPUs (AMD EPYC).", "RPBE single point, with a search for lower electronic states, in the DFT code, 12 runs (215 to 217 atoms): 29 to 45 s each on one H100.", "r²SCAN single point, with a search for lower electronic states, in the DFT code, 5 runs (107 to 216 atoms): 30 to 69 s each on one H200.", "PBEsol single point, with a search for lower electronic states, in the DFT code (216 atoms): 28 s on one H200.", "RPBE single point, with a search for lower electronic states, in the DFT code (216 atoms): 29 s on one H200.", "r²SCAN relaxations of forms, paths and saddles in the DFT code, 8 runs (107 to 108 atoms): 97 to 443 s each on 8 vCPUs (AMD EPYC).", "PBEsol single point, with a search for lower electronic states, in the DFT code, 5 runs (107 to 108 atoms): 311 to 351 s each on 8 vCPUs (AMD EPYC).", "RPBE single point, with a search for lower electronic states, in the DFT code, 5 runs (107 to 108 atoms): 339 to 349 s each on 8 vCPUs (AMD EPYC).", "r²SCAN single point, with a search for lower electronic states, in the DFT code (108 atoms): 371 s on 16 vCPUs (AMD EPYC)."]}